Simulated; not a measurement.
{"series": "A free film of a compound in the phase rutile (P4₂/mnm) with (110) faces, 4 layers of cations thick, in a 2×1 cell, at its crystal's own lattice, with 4 × (H2O taken up) on each face of the cell", "what_changes": "the compound", "about": "These values are gathered from the members' own records, and the series may have further members that aren't given here. A pair of members is compared in the methods that have both. The methods disagree on it if two put it in opposite orders, each by more than any stated margin, and it's otherwise too close to tell if one is within that margin. Signs are counted likewise. A percentage is null where the mean size is within the margin. Agreement between methods doesn't show that they're right.", "quantities": [{"quantity": "the mean surface energy of its two faces, against free H2O at 0 K, in J/m²", "methods_and_checks": ["Single points, in VASP unless another code is named, on r²SCAN+rVV10 structures that the learned potential PET-MAD searched, at 0 K with static nuclei. One-shot HSE06 is HSE06's energy and levels on r²SCAN+rVV10's orbitals, without self-consistency. r²SCAN+rVV10's adsorption energies of water, with no vibrations, against 10 heats measured on oxides' powders: 39% off on average (our mark is 25%), and 10 are too large in size; the changes between them are 59% off (mark 50%), and 26 of 33 go the right way. This missed our marks. r²SCAN+rVV10's adsorption energies of water and ammonia, with no vibrations, against 6 from thermal desorption off single faces of TiO2 and MgO: 24% off on average (our mark is 25%), and 5 are too large in size; the changes between them are 40% off (mark 50%), and 6 of 6 go the right way. This met our marks. r²SCAN+rVV10's surface energies with water, against 7 measured on powders: 62% off on average (our mark is 25%), and 0 are too large in size; the changes between them are 92% off (mark 50%), and 13 of 17 go the right way. This missed our marks. A search with twice the effort, from another seed, found a lower form, by over 0.02 J/m², in 3 of 34 films with an ending or moved ions that keep their phase. The largest gain was 0.09 J/m², or 8% of their mean surface energy. The records give the forms so found, but a film with no such start may have missed as much."], "members": [{"member": "TiO2", "note": "Some of its molecules are on no cation, and its levels depend on how those are turned, so they aren't compared.", "r²SCAN+rVV10": -0.778, "r²SCAN": -0.784, "PBEsol": -0.902, "LDA": -1.257, "one-shot HSE06": -0.663}, {"member": "GeO2", "note": "Some of its molecules are on no cation, and its levels depend on how those are turned, so they aren't compared.", "r²SCAN+rVV10": -0.718, "r²SCAN": -0.715, "PBEsol": -0.91, "LDA": -1.366, "one-shot HSE06": -0.567}], "agreement": {"margin": 0.02, "all methods": {"on_each_member's_sign": {"agree": 2, "disagree": 0}, "on_each_pair's_order": {"agree": 0, "disagree": 1}}, "r²SCAN against r²SCAN+rVV10": {"on_each_member's_sign": {"agree": 2, "disagree": 0}, "on_each_pair's_order": {"agree": 1, "disagree": 0}, "mean_difference": -0.0015, "mean_absolute_difference_as_percent_of_the_mean_size": 0.6, "mean_absolute_difference_in_changes_between_members_as_percent_of_their_mean_size": 15.0}, "PBEsol against r²SCAN+rVV10": {"on_each_member's_sign": {"agree": 2, "disagree": 0}, "on_each_pair's_order": {"agree": 0, "disagree": 0, "too_close_to_tell": 1}, "mean_difference": -0.158, "mean_absolute_difference_as_percent_of_the_mean_size": 21.1, "mean_absolute_difference_in_changes_between_members_as_percent_of_their_mean_size": 113.3}, "LDA against r²SCAN+rVV10": {"on_each_member's_sign": {"agree": 2, "disagree": 0}, "on_each_pair's_order": {"agree": 0, "disagree": 1}, "mean_difference": -0.564, "mean_absolute_difference_as_percent_of_the_mean_size": 75.3, "mean_absolute_difference_in_changes_between_members_as_percent_of_their_mean_size": 281.7}, "one-shot HSE06 against r²SCAN+rVV10": {"on_each_member's_sign": {"agree": 2, "disagree": 0}, "on_each_pair's_order": {"agree": 1, "disagree": 0}, "mean_difference": 0.133, "mean_absolute_difference_as_percent_of_the_mean_size": 17.8, "mean_absolute_difference_in_changes_between_members_as_percent_of_their_mean_size": 60.0}}}, {"quantity": "the film's energy over the compound's usual crystal, against free H2O at 0 K, in meV per cation", "methods_and_checks": ["Single points, in VASP unless another code is named, on r²SCAN+rVV10 structures that the learned potential PET-MAD searched, at 0 K with static nuclei. One-shot HSE06 is HSE06's energy and levels on r²SCAN+rVV10's orbitals, without self-consistency. r²SCAN+rVV10's adsorption energies of water, with no vibrations, against 10 heats measured on oxides' powders: 39% off on average (our mark is 25%), and 10 are too large in size; the changes between them are 59% off (mark 50%), and 26 of 33 go the right way. This missed our marks. r²SCAN+rVV10's adsorption energies of water and ammonia, with no vibrations, against 6 from thermal desorption off single faces of TiO2 and MgO: 24% off on average (our mark is 25%), and 5 are too large in size; the changes between them are 40% off (mark 50%), and 6 of 6 go the right way. This met our marks. r²SCAN+rVV10's surface energies with water, against 7 measured on powders: 62% off on average (our mark is 25%), and 0 are too large in size; the changes between them are 92% off (mark 50%), and 13 of 17 go the right way. This missed our marks. A search with twice the effort, from another seed, found a lower form, by over 0.02 J/m², in 3 of 34 films with an ending or moved ions that keep their phase. The largest gain was 0.09 J/m², or 8% of their mean surface energy. The records give the forms so found, but a film with no such start may have missed as much."], "members": [{"member": "TiO2", "note": "Some of its molecules are on no cation, and its levels depend on how those are turned, so they aren't compared.", "r²SCAN+rVV10": -232.2, "r²SCAN": -233.9, "PBEsol": -269.1, "LDA": -375.1, "one-shot HSE06": -197.9}, {"member": "GeO2", "note": "Some of its molecules are on no cation, and its levels depend on how those are turned, so they aren't compared.", "r²SCAN+rVV10": -200.6, "r²SCAN": -199.9, "PBEsol": -254.1, "LDA": -381.7, "one-shot HSE06": -158.4}], "agreement": {"margin": 3.0, "all methods": {"on_each_member's_sign": {"agree": 2, "disagree": 0}, "on_each_pair's_order": {"agree": 0, "disagree": 1}}, "r²SCAN against r²SCAN+rVV10": {"on_each_member's_sign": {"agree": 2, "disagree": 0}, "on_each_pair's_order": {"agree": 1, "disagree": 0}, "mean_difference": -0.5, "mean_absolute_difference_as_percent_of_the_mean_size": 0.6, "mean_absolute_difference_in_changes_between_members_as_percent_of_their_mean_size": 7.6}, "PBEsol against r²SCAN+rVV10": {"on_each_member's_sign": {"agree": 2, "disagree": 0}, "on_each_pair's_order": {"agree": 1, "disagree": 0}, "mean_difference": -45.2, "mean_absolute_difference_as_percent_of_the_mean_size": 20.9, "mean_absolute_difference_in_changes_between_members_as_percent_of_their_mean_size": 52.5}, "LDA against r²SCAN+rVV10": {"on_each_member's_sign": {"agree": 2, "disagree": 0}, "on_each_pair's_order": {"agree": 0, "disagree": 1}, "mean_difference": -162.0, "mean_absolute_difference_as_percent_of_the_mean_size": 74.9, "mean_absolute_difference_in_changes_between_members_as_percent_of_their_mean_size": 120.9}, "one-shot HSE06 against r²SCAN+rVV10": {"on_each_member's_sign": {"agree": 2, "disagree": 0}, "on_each_pair's_order": {"agree": 1, "disagree": 0}, "mean_difference": 38.2, "mean_absolute_difference_as_percent_of_the_mean_size": 17.7, "mean_absolute_difference_in_changes_between_members_as_percent_of_their_mean_size": 25.0}}}, {"quantity": "the energy of the change from the bare film, against free H2O at 0 K, in eV for each (H2O taken up)", "methods_and_checks": ["Single points, in VASP unless another code is named, on r²SCAN+rVV10 structures that the learned potential PET-MAD searched, at 0 K with static nuclei. One-shot HSE06 is HSE06's energy and levels on r²SCAN+rVV10's orbitals, without self-consistency. r²SCAN+rVV10's adsorption energies of water, with no vibrations, against 10 heats measured on oxides' powders: 39% off on average (our mark is 25%), and 10 are too large in size; the changes between them are 59% off (mark 50%), and 26 of 33 go the right way. This missed our marks. r²SCAN+rVV10's adsorption energies of water and ammonia, with no vibrations, against 6 from thermal desorption off single faces of TiO2 and MgO: 24% off on average (our mark is 25%), and 5 are too large in size; the changes between them are 40% off (mark 50%), and 6 of 6 go the right way. This met our marks. r²SCAN+rVV10's surface energies with water, against 7 measured on powders: 62% off on average (our mark is 25%), and 0 are too large in size; the changes between them are 92% off (mark 50%), and 13 of 17 go the right way. This missed our marks. A search with twice the effort, from another seed, found a lower form, by over 0.02 J/m², in 3 of 34 films with an ending or moved ions that keep their phase. The largest gain was 0.09 J/m², or 8% of their mean surface energy. The records give the forms so found, but a film with no such start may have missed as much."], "members": [{"member": "TiO2", "note": "Some of its molecules are on no cation, and its levels depend on how those are turned, so they aren't compared.", "r²SCAN+rVV10": -0.962, "r²SCAN": -0.824, "PBEsol": -0.851, "LDA": -1.21, "one-shot HSE06": -0.672}, {"member": "GeO2", "note": "Some of its molecules are on no cation, and its levels depend on how those are turned, so they aren't compared.", "r²SCAN+rVV10": -1.196, "r²SCAN": -1.046, "PBEsol": -1.067, "LDA": -1.477, "one-shot HSE06": -0.891}], "agreement": {"margin": 0.03, "all methods": {"on_each_member's_sign": {"agree": 2, "disagree": 0}, "on_each_pair's_order": {"agree": 1, "disagree": 0}}, "r²SCAN against r²SCAN+rVV10": {"on_each_member's_sign": {"agree": 2, "disagree": 0}, "on_each_pair's_order": {"agree": 1, "disagree": 0}, "mean_difference": 0.144, "mean_absolute_difference_as_percent_of_the_mean_size": 13.3, "mean_absolute_difference_in_changes_between_members_as_percent_of_their_mean_size": 5.1}, "PBEsol against r²SCAN+rVV10": {"on_each_member's_sign": {"agree": 2, "disagree": 0}, "on_each_pair's_order": {"agree": 1, "disagree": 0}, "mean_difference": 0.12, "mean_absolute_difference_as_percent_of_the_mean_size": 11.1, "mean_absolute_difference_in_changes_between_members_as_percent_of_their_mean_size": 7.7}, "LDA against r²SCAN+rVV10": {"on_each_member's_sign": {"agree": 2, "disagree": 0}, "on_each_pair's_order": {"agree": 1, "disagree": 0}, "mean_difference": -0.265, "mean_absolute_difference_as_percent_of_the_mean_size": 24.5, "mean_absolute_difference_in_changes_between_members_as_percent_of_their_mean_size": 14.1}, "one-shot HSE06 against r²SCAN+rVV10": {"on_each_member's_sign": {"agree": 2, "disagree": 0}, "on_each_pair's_order": {"agree": 1, "disagree": 0}, "mean_difference": 0.297, "mean_absolute_difference_as_percent_of_the_mean_size": 27.6, "mean_absolute_difference_in_changes_between_members_as_percent_of_their_mean_size": 6.4}}}, {"quantity": "the mean surface stress, in N/m", "methods_and_checks": ["Single points, in VASP unless another code is named, on r²SCAN+rVV10 structures that the learned potential PET-MAD searched, at 0 K with static nuclei. One-shot HSE06 is HSE06's energy and levels on r²SCAN+rVV10's orbitals, without self-consistency. It hasn't been checked against measurements. A search with twice the effort, from another seed, found a lower form, by over 0.02 J/m², in 3 of 34 films with an ending or moved ions that keep their phase. The largest gain was 0.09 J/m², or 8% of their mean surface energy. The records give the forms so found, but a film with no such start may have missed as much."], "members": [{"member": "TiO2", "note": "Some of its molecules are on no cation, and its levels depend on how those are turned, so they aren't compared.", "r²SCAN+rVV10": 0.85}, {"member": "GeO2", "note": "Some of its molecules are on no cation, and its levels depend on how those are turned, so they aren't compared.", "r²SCAN+rVV10": -0.22}]}]}